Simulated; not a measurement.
{"formula": "Ta2V0.5Mg0.5O6", "space_group": "P4_2/mnm", "property": "random alloy", "of": {"alloy": "Ta2V1-xMgxO6", "x": 0.5}, "method": {"name": "r²SCAN+U (U = 1 eV on V) on a special quasirandom cell of 108 atoms, at 0 K and without the entropy of mixing; the gap is HSE06's without spin–orbit coupling, from that cell's highest filled level to its lowest empty one", "program": "The DFT code, and icet 4.0 for the arrangement", "known_error": "In our tests on seven magnetic oxides of Ti or V, HSE06's gap was 0.9 to 2.2 eV wider than the measured one."}, "notes": ["The gap is that of one small arrangement, whose outermost levels may lie on a few atoms, so it can differ in a larger cell.", "In our tests two codes' mixing energies differed by up to 1.3 meV per atom, which here would be 0.05 eV in the interaction parameter.", "r²SCAN+U can choose the wrong magnetic order for an end member, or give one to a crystal that really has none.", "The cell has only 12 shared sites, so it is a rough stand-in for a random alloy.", "The distances are means over each shared site's 6 nearest atoms.", "The formation energy is relative to bcc Ta, hcp Mg, V's fitted energy and O₂'s fitted energy.", "Our list of phases has no other structure of this formula, so none was compared."], "structure": {"cell": {"a": 4.752, "c": 9.167}, "sites": [["Ta", "4e", 0, 0, 0.3314], [{"V": 0.5, "Mg": 0.5}, "2a", 0, 0, 0], ["O", "4f", 0.3117, 0.3117, 0], ["O", "8j", 0.2965, 0.2965, 0.3239]], "relaxed_in": "r²SCAN+U", "starting_structure": "one between the relaxed Ta2VO6 and MgTa2O6, both begun in the structure of Ta2VO6, which is a measured one from the Crystallography Open Database"}, "values": {"band_gap_eV": 1.62, "mixing_energy_meV_per_atom": 0.1, "interaction_parameter_eV_per_shared_site": 0.003, "formation_energy_eV_per_atom": -3.133, "net_spin_moment_μB_per_atom": 0.0, "mean_sizes_of_spin_moments_in_atomic_spheres_μB": {"V": 2.13}, "density_g_per_cm3": 7.95, "volume_Å3_per_atom": 11.5, "volume_above_vegards_law_percent": 0.0, "mean_nearest_neighbour_distances_Å": {"V–O": 2.12, "Mg–O": 2.1}}, "ground_state": {"method": "r²SCAN+U", "program": "dft", "energy_above_hull_meV_per_atom": 3}, "notes_on_the_results": {"notes": ["The cell's spins were started in the antiferromagnetic order that was found for Ta2VO6. No other start was tried, so a lower state may exist, and a real alloy's spins may be disordered. The mixing energy is taken from each end member's own lowest state, which for MgTa2O6 has no moments.", "The structure is the supercell's average, in Ta2VO6's symmetry, and the atoms lie up to 0.07 Å from its sites. A learned potential took the relaxation's first steps, and DFT finished it.", "The MgTa₂O₆ on the hull lies 6 meV per atom below a measured form, which is in space group P4_2/mnm (COD 2002433)."]}, "run_times": {"this_property": ["r²SCAN+U single point, 7 runs (18 atoms): from 8 s (100 k-points, light settings) to 17 s (192 k-points, spin-polarised) on 4 vCPUs (AMD EPYC), summing to 82 s.", "r²SCAN+U single point, 7 runs (spin-polarised): from 8 s (18 atoms, 256 k-points) to 7.2 min (108 atoms, 45 k-points) on 16 vCPUs (AMD EPYC), summing to 8.7 min.", "r²SCAN+U relaxation, 2 runs (spin-polarised): 11 s (18 atoms, 100 k-points, 6 steps) and 5.9 min (108 atoms, 18 k-points, 5 steps) on 16 vCPUs (AMD EPYC).", "r²SCAN+U single point with band energies, 5 runs (spin-polarised): from 20 s (36 atoms, 32 k-points, bands at 14 k-points) to 15 min (108 atoms, 45 k-points, bands at 87 k-points) on 16 vCPUs (AMD EPYC), summing to 27 min.", "r²SCAN+U+SOC single point with band energies (36 atoms, 32 k-points, bands at 14 k-points): 4.9 min on 16 vCPUs (AMD EPYC).", "The learned potential PET-MAD, first guess at the structure, which DFT may not use (18 atoms): 14 s on 4 vCPUs (Intel Xeon).", "r²SCAN single point, 2 runs (18 atoms): 11 s (75 k-points, spin-polarised) and 11 s (192 k-points) on 4 vCPUs (AMD EPYC).", "r²SCAN relaxation (18 atoms, 75 k-points, 6 steps): 9 s on 4 vCPUs (AMD EPYC).", "r²SCAN single point with band energies (18 atoms, 192 k-points, bands at 59 k-points): 8 s on 16 vCPUs (AMD EPYC).", "r²SCAN single point with band energies, 2 runs (18 atoms, 192 k-points): 11 s (bands at 10 k-points) and 12 s (bands at 7 k-points) on 4 vCPUs (AMD EPYC).", "The learned potential PET-OMat, relaxations of the shaken end members, with the choice of their supercell (108 atoms): 38 s on 4 vCPUs (Intel Xeon).", "icet and the learned potential PET-OMat, search for a special quasirandom structure, and its relaxation to start DFT from (108 atoms): 28 s on 4 vCPUs (Intel Xeon).", "HSE06 single point with band energies (108 atoms, 8 k-points, bands at 3 k-points, spin-polarised): 19 min on 32 vCPUs (AMD EPYC).", "Together these used 23 vCPU-hours.", "Of these, the runs added for a random alloy's supercell (methods run: r²SCAN+U, a learned potential, r²SCAN, HSE06) used 21 vCPU-hours.", "A calculation may also rest on runs that weren't added for it.", "Its runs, timed or not, include those on its pure end members."]}}